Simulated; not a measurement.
{"molecule": "Si(NMe2)(OEt)", "what": "How (dimethylamido)(ethoxo)silicon ionises, takes up an electron and breaks into ions, in the gas", "formula": "C4H11NOSi", "ligands": {"NMe2": "dimethylamido", "OEt": "ethoxo"}, "about": "Each species is calculated as one molecule in vacuum, in its lowest form found. Molecules are chosen to fill series, and some have never been made.", "series": ["The ions of Si(OEt)X, in the gas", "The ions of Si(NMe2)X, in the gas", "The ions of Si(NMe2)ₙ(OEt), in the gas", "The ions of Si(NMe2)₂₋ₙ(OEt)ₙ, in the gas", "Ions by the loss of X from Si(OEt)X, in the gas", "Ions by the loss of NMe2 from Si(NMe2)X, in the gas", "Ions by the loss of NMe2 from Si(NMe2)ₙ(OEt), in the gas", "Ions by the loss of OEt from Si(OEt)X, in the gas", "Ions by the loss of X from Si(NMe2)X, in the gas", "Ions by the loss of OEt from Si(NMe2)ₙ(OEt), in the gas"], "method": {"program": "PySCF 2.15.1, with density fitting. Our own code converges most of its orbitals, by direct minimisation, moves the atoms, and does some of its sums in a faster order.", "structures": "Relaxed in ωB97X-D3(BJ) and def2-TZVP (def2-SVP on C and H past 12 atoms), with core potentials beyond Kr, and with diffuse s and p functions for an anion. Differences of its forces gave the harmonic vibrations. Hirshfeld's charges and spins rest on spherical, spin-restricted Hartree–Fock atoms in their ground configurations, with fractional fillings.", "search": "A neutral's shapes, conformers and spins were searched with the learned potential OrbMol-v2, and then with DFT. Each ion was relaxed in its likely spins, first in def2-SVP, from the neutral's structure, from forms that the potential proposed and, with up to 8 atoms, from stretched and bent ones. NMe2⁺ also started with a hydrogen moved on to the radical's N, O or S. An ion is given in the lowest form that any start reached, even if its bonds changed. Other isomers weren't searched for, and may lie lower.", "energies": "Differences of single points on those structures, with all electrons and scalar relativity (X2C), in x2c-TZVPPall with diffuse s, p and d functions (on H, x2c-TZVPall with a diffuse s). Each electronic state is the lowest found in ωB97X-D3(BJ), and the other methods start from it. Open shells are unrestricted, and so is a singlet where that was found to lower it. The main method is ωB97M-V, whose VV10 term is added after convergence, and B2GP-PLYP is a double hybrid. Each species has the spin that is lowest in ωB97M-V, unless all three other functionals put another lower. PBE0, and r²SCAN more so, tend to spread a hole or an extra electron too widely, which makes such ions too stable. An anion counts only if it holds its electron, in ωB97M-V and at its own structure, since the energy of one that doesn't depends on the basis.", "CCSD(T)": "On BHandHLYP's determinant of the same state, in x2c-QZVPPall with diffuse s to f functions (on H, x2c-TZVPPall with diffuse s and p). The empty orbitals are cut to the natural ones with fillings over about 10⁻⁴, and MP2 adds the rest. The valence is correlated, with the outer core of groups 1 to 12 and the filled d shell of groups 13 and 14. It isn't extrapolated to a complete basis.", "shared_terms": "Every method's value includes the same spin–orbit shift, from two-component X2C with Boettger's screening, in a split-valence basis, with 30% exact and 70% non-collinear Slater exchange, whose spin part is scaled where a transition metal's spin would otherwise change. In tests that scaling itself lowered a state by up to 0.14 eV (2% of an ionisation energy), and which states had it isn't recorded. The shift can also miss much of a degenerate level's lowering, which matters most in small radicals of heavy metals. Adiabatic values and thresholds are for 0 K, with the same unscaled zero-point energies. Vertical ones have none. An affinity is positive where the anion lies below the neutral.", "neutrals_whose_search_was_refined_in_PBE0-D3(BJ)_in_dft": ["NMe2", "Si(NMe2)", "OEt"]}, "checks_against_measurements": ["On 58 measured vertical ionisation energies of main-group molecules (all closed-shell, and mostly halides, hydrides and organics), ωB97M-V is off by a mean of 0.14 eV (1.3%), which passes the limit of 3% that was set beforehand, as do its trends. It had no case like this one, so this counts as unchecked.", "On 34 measured adiabatic ionisation energies of main-group molecules (mostly small hydrides, halides and alkyls, and none of Ga, In, Sn or Zn), ωB97M-V is off by a mean of 0.16 eV (1.6%), which passes the limit of 3% that was set beforehand, as do its trends. It had no case like this one, so this counts as unchecked.", "On 16 measured thresholds of dissociative ionisation (of halomethanes, three hydrides and three carbonyls), ωB97M-V is off by a mean of 0.25 eV (2.1%), which passes the limit of 3% that was set beforehand, as do its trends. It had no case like this one, so this counts as unchecked.", "Vertical affinities and the other thresholds have no check of their own."], "check_of_the_search": "120 of these molecules, of up to 25 atoms, were drawn at random and calculated again from other starts, with twice the search. Of 63 main-group ones, 59 kept their ionisation energies and adiabatic affinity within 0.05 eV (about 0.5% of an ionisation energy), and in 1 a value changed by over 0.2 eV or only one search found the ion. Of 57 with a transition metal, 54 kept their ionisation energies and adiabatic affinity within 0.05 eV (about 0.5% of an ionisation energy), and in none a value changed by over 0.2 eV or only one search found the ion.", "check_in_a_second_code": "Psi4 1.11 repeated ωB97M-V's single points for 56 small molecules drawn at random, from its own first guess and with no search for the electronic state. Of 99 adiabatic ionisation energies and affinities, 88 agree within 0.02 eV (about 0.2% of an ionisation energy, or 1% of an affinity), and 9 differ by over 0.1 eV. In 8 of those Psi4's total energies are the higher, as they would be if it stopped in a higher state. The median difference is 0.3 meV. ", "doubts": ["Some of these results are doubtful; see the notes after them."], "ionisation": {"vertical_ionisation_energy": {"eV": {"ωB97M-V": 8.59, "PBE0-D3(BJ)": 8.36, "r²SCAN-D4": 8.22, "B2GP-PLYP-D3(BJ)": 8.42, "CCSD(T)": 8.56}, "agreement": "They agree on its sign, and span 0.37 eV (4% of ωB97M-V's).", "of_which_eV": {"spin–orbit": 0.0}}, "adiabatic_ionisation_energy": {"eV": {"ωB97M-V": 8.02, "PBE0-D3(BJ)": 7.8, "r²SCAN-D4": 7.68, "B2GP-PLYP-D3(BJ)": 7.83, "CCSD(T)": 7.99}, "agreement": "They agree on its sign, and span 0.34 eV (4% of ωB97M-V's).", "of_which_eV": {"zero-point": 0.01, "spin–orbit": 0.0}}, "the_ion's_relaxation_from_the_neutral's_structure_in_ωB97M-V_eV": -0.58, "the_orbital_that_is_emptied_in_ωB97M-V": {"percent_on": {"Si 3s": 37, "Si 3p": 33, "O 2p": 15, "N 2p": 4, "C 2p": 4}, "rms_radius_Å": 1.6, "without_that_electron_it_is_a": "doublet"}}, "attachment": {"notes": ["At the neutral's structure, Si(NMe2)(OEt)⁻ isn't bound in these calculations, so no vertical affinity is given.", "The lowest form found of Si(NMe2)(OEt)⁻ doesn't hold its electron in ωB97M-V."]}, "breaking": {"a_threshold_is": "The least energy that an electron has to bring, for two parts at rest in their lowest forms. An ion can appear later than that, since no barrier or rate of breaking is calculated, and attachment happens only at the molecule's resonances, which aren't calculated either. A negative threshold means that the step gives out energy. To break a bond into neutrals or an ion pair, an electron usually has to excite the molecule first, which can take several eV more than the energy given. Only the breaks that are listed were calculated, and another, such as one within a ligand or the loss of H2 or HX, may need less.", "breaks": [{"parts": [{"species": "Si(OEt)", "name": "ethoxosilicon", "spins": {"Si(OEt)": "doublet", "Si(OEt)⁺": "singlet", "Si(OEt)⁻": "triplet"}, "in_ωB97M-V_eV": {"adiabatic ionisation energy": 5.91, "adiabatic electron affinity": 0.35}}, {"species": "NMe2", "name": "dimethylaminyl radical", "spins": {"NMe2": "doublet", "NMe2⁺": "singlet", "NMe2⁻": "singlet"}, "in_ωB97M-V_eV": {"adiabatic ionisation energy, to NMe2⁺ (rearranged)": 5.76, "adiabatic electron affinity": 0.47}, "notes": ["NMe2⁺ has 1 stretched or broken C–H bond (1.97 Å) and 1 new N–H contact at a bonding distance (1.02 Å).", "In the search's def2-SVP, the lowest form with the neutral's bonds is a triplet 3.2 eV higher, which may not be a minimum."]}], "thresholds": [{"bond dissociation energy at 0 K": "Si(NMe2)(OEt) → Si(OEt) + NMe2", "eV": {"ωB97M-V": 4.0, "PBE0-D3(BJ)": 3.81, "r²SCAN-D4": 3.72, "B2GP-PLYP-D3(BJ)": 3.95, "CCSD(T)": 4.01}, "agreement": "They agree on its sign, and span 0.29 eV (7% of ωB97M-V's).", "of_which_eV": {"zero-point": -0.17, "spin–orbit": 0.0}}, {"dissociative ionisation": "e⁻ + Si(NMe2)(OEt) → Si(OEt)⁺ + NMe2 + 2 e⁻", "eV": {"ωB97M-V": 9.91, "PBE0-D3(BJ)": 10.03, "r²SCAN-D4": 9.96, "B2GP-PLYP-D3(BJ)": 9.98, "CCSD(T)": 10.1}, "agreement": "They agree on its sign, and span 0.19 eV (2% of ωB97M-V's).", "of_which_eV": {"zero-point": -0.16, "spin–orbit": 0.0}, "dissociation_energy_of_Si(NMe2)(OEt)⁺_into_these_in_ωB97M-V_eV": 1.89}, {"dissociative ionisation": "e⁻ + Si(NMe2)(OEt) → Si(OEt) + NMe2⁺ (rearranged) + 2 e⁻", "eV": {"ωB97M-V": 9.75, "PBE0-D3(BJ)": 9.69, "r²SCAN-D4": 9.71, "B2GP-PLYP-D3(BJ)": 9.68, "CCSD(T)": 9.75}, "agreement": "They agree on its sign, and span 0.07 eV (1% of ωB97M-V's).", "of_which_eV": {"zero-point": -0.02, "spin–orbit": 0.0}, "dissociation_energy_of_Si(NMe2)(OEt)⁺_into_these_in_ωB97M-V_eV": 1.74}, {"dissociative attachment": "e⁻ + Si(NMe2)(OEt) → Si(OEt)⁻ + NMe2", "eV": {"ωB97M-V": 3.65, "PBE0-D3(BJ)": 3.26, "r²SCAN-D4": 3.1, "B2GP-PLYP-D3(BJ)": 3.58, "CCSD(T)": 3.57}, "agreement": "They agree on its sign, and span 0.55 eV (15% of ωB97M-V's).", "of_which_eV": {"zero-point": -0.21, "spin–orbit": 0.0}}, {"dissociative attachment": "e⁻ + Si(NMe2)(OEt) → Si(OEt) + NMe2⁻", "eV": {"ωB97M-V": 3.53, "PBE0-D3(BJ)": 3.41, "r²SCAN-D4": 3.32, "B2GP-PLYP-D3(BJ)": 3.48, "CCSD(T)": 3.5}, "agreement": "They agree on its sign, and span 0.21 eV (6% of ωB97M-V's).", "of_which_eV": {"zero-point": -0.25, "spin–orbit": 0.0}}, {"ion pair": "e⁻ + Si(NMe2)(OEt) → Si(OEt)⁻ + NMe2⁺ (rearranged) + e⁻", "eV": {"ωB97M-V": 9.41, "PBE0-D3(BJ)": 9.15, "r²SCAN-D4": 9.09, "B2GP-PLYP-D3(BJ)": 9.31, "CCSD(T)": 9.3}, "agreement": "They agree on its sign, and span 0.32 eV (3% of ωB97M-V's).", "of_which_eV": {"zero-point": -0.06, "spin–orbit": 0.0}}]}, {"parts": [{"species": "Si(NMe2)", "name": "(dimethylamido)silicon", "spins": {"Si(NMe2)": "doublet", "Si(NMe2)⁺": "singlet", "Si(NMe2)⁻": "triplet"}, "in_ωB97M-V_eV": {"adiabatic ionisation energy": 6.23, "adiabatic electron affinity": 0.05}}, {"species": "OEt", "name": "ethoxyl radical", "spins": {"OEt": "doublet", "OEt⁺": "singlet", "OEt⁻": "singlet"}, "in_ωB97M-V_eV": {"adiabatic ionisation energy, to OEt⁺ (rearranged)": 6.28, "adiabatic electron affinity": 1.55}, "notes": ["OEt⁺ has 1 stretched or broken C–H bond (1.89 Å) and 1 new O–H contact at a bonding distance (0.98 Å).", "In the search's def2-SVP, the lowest form with the neutral's bonds is a triplet 3.9 eV higher, which may not be a minimum."]}], "thresholds": [{"bond dissociation energy at 0 K": "Si(NMe2)(OEt) → Si(NMe2) + OEt", "eV": {"ωB97M-V": 4.59, "PBE0-D3(BJ)": 4.31, "r²SCAN-D4": 4.28, "B2GP-PLYP-D3(BJ)": 4.56, "CCSD(T)": 4.62}, "agreement": "They agree on its sign, and span 0.34 eV (7% of ωB97M-V's).", "of_which_eV": {"zero-point": -0.2, "spin–orbit": 0.0}}, {"dissociative ionisation": "e⁻ + Si(NMe2)(OEt) → Si(NMe2)⁺ + OEt + 2 e⁻", "eV": {"ωB97M-V": 10.82, "PBE0-D3(BJ)": 10.84, "r²SCAN-D4": 10.86, "B2GP-PLYP-D3(BJ)": 10.91, "CCSD(T)": 11.02}, "agreement": "They agree on its sign, and span 0.20 eV (2% of ωB97M-V's).", "of_which_eV": {"zero-point": -0.2, "spin–orbit": 0.0}, "dissociation_energy_of_Si(NMe2)(OEt)⁺_into_these_in_ωB97M-V_eV": 2.8}, {"dissociative ionisation": "e⁻ + Si(NMe2)(OEt) → Si(NMe2) + OEt⁺ (rearranged) + 2 e⁻", "eV": {"ωB97M-V": 10.87, "PBE0-D3(BJ)": 10.71, "r²SCAN-D4": 10.72, "B2GP-PLYP-D3(BJ)": 10.85, "CCSD(T)": 10.93}, "agreement": "They agree on its sign, and span 0.22 eV (2% of ωB97M-V's).", "of_which_eV": {"zero-point": -0.08, "spin–orbit": 0.0}, "dissociation_energy_of_Si(NMe2)(OEt)⁺_into_these_in_ωB97M-V_eV": 2.85}, {"dissociative attachment": "e⁻ + Si(NMe2)(OEt) → Si(NMe2)⁻ + OEt", "eV": {"ωB97M-V": 4.53, "PBE0-D3(BJ)": 4.08, "r²SCAN-D4": 3.99, "B2GP-PLYP-D3(BJ)": 4.49, "CCSD(T)": 4.48}, "agreement": "They agree on its sign, and span 0.54 eV (12% of ωB97M-V's).", "of_which_eV": {"zero-point": -0.26, "spin–orbit": 0.0}}, {"dissociative attachment": "e⁻ + Si(NMe2)(OEt) → Si(NMe2) + OEt⁻", "eV": {"ωB97M-V": 3.04, "PBE0-D3(BJ)": 2.85, "r²SCAN-D4": 2.79, "B2GP-PLYP-D3(BJ)": 2.95, "CCSD(T)": 2.96}, "agreement": "They agree on its sign, and span 0.25 eV (8% of ωB97M-V's).", "of_which_eV": {"zero-point": -0.19, "spin–orbit": 0.0}}, {"ion pair": "e⁻ + Si(NMe2)(OEt) → Si(NMe2)⁺ + OEt⁻ + e⁻", "eV": {"ωB97M-V": 9.28, "PBE0-D3(BJ)": 9.38, "r²SCAN-D4": 9.37, "B2GP-PLYP-D3(BJ)": 9.3, "CCSD(T)": 9.37}, "agreement": "They agree on its sign, and span 0.10 eV (1% of ωB97M-V's).", "of_which_eV": {"zero-point": -0.19, "spin–orbit": 0.0}}]}], "notes": ["In ωB97M-V the lowest dissociative ionisation here is e⁻ + Si(NMe2)(OEt) → Si(OEt) + NMe2⁺ (rearranged) + 2 e⁻, at 9.75 eV. It's the lowest in the other methods too.", "Of the thresholds given, the lowest whose ion keeps its own bonds is e⁻ + Si(NMe2)(OEt) → Si(OEt)⁺ + NMe2 + 2 e⁻, at 9.91 eV.", "In ωB97M-V the lowest dissociative attachment here is e⁻ + Si(NMe2)(OEt) → Si(NMe2) + OEt⁻, at 3.04 eV. It's the lowest in the other methods too."]}, "structures": [{"species": "Si(NMe2)(OEt)", "spin": "singlet", "spins_relaxed": ["singlet", "triplet"], "starts_relaxed": {"by the learned potential": 38, "by DFT": 3}, "in_ωB97X-D3(BJ)": {"parts": [{"part": "Si", "count": 1, "Hirshfeld_charge_e": 0.2}, {"part": "NMe2", "count": 1, "distances_Å": {"Si–N": 1.71}, "Hirshfeld_charge_e": -0.06}, {"part": "OEt", "count": 1, "distances_Å": {"Si–O": 1.663}, "Hirshfeld_charge_e": -0.14}], "angles_degrees": {"N–Si–O": [100]}, "zero_point_energy_eV": 4.221, "atoms_Å": "Si 0.000 0.000 0.000; C -2.807 0.034 -0.452; N -1.646 0.245 0.395; C -1.975 0.724 1.727; H -3.375 0.973 -0.582; H -3.488 -0.712 -0.004; H -2.489 -0.326 -1.439; H -2.623 0.006 2.262; H -2.505 1.693 1.685; H -1.056 0.862 2.318; C 0.970 -2.383 -2.628; C 0.978 -0.890 -2.348; O -0.156 -0.519 -1.572; H 1.821 -2.661 -3.270; H 1.043 -2.954 -1.689; H 0.039 -2.675 -3.137; H 1.911 -0.603 -1.826; H 0.943 -0.319 -3.291"}}, {"species": "Si(NMe2)(OEt)⁺", "spin": "doublet", "⟨S²⟩_in_ωB97M-V": 0.75, "starts_relaxed": {"by the learned potential": 28, "by DFT": 3}, "in_ωB97X-D3(BJ)": {"parts": [{"part": "Si", "count": 1, "Hirshfeld_charge_e": 0.67, "Hirshfeld_spin": 0.74}, {"part": "NMe2", "count": 1, "distances_Å": {"Si–N": 1.645}, "Hirshfeld_charge_e": 0.22, "Hirshfeld_spin": 0.11}, {"part": "OEt", "count": 1, "distances_Å": {"Si–O": 1.578}, "Hirshfeld_charge_e": 0.11, "Hirshfeld_spin": 0.15}], "angles_degrees": {"N–Si–O": [118]}, "zero_point_energy_eV": 4.233, "atoms_Å": "Si 0.000 0.000 0.000; C -0.617 -2.570 -0.634; N -0.911 -1.134 -0.769; C -2.062 -0.802 -1.627; H -1.485 -3.087 -0.199; H -0.397 -2.998 -1.623; H 0.253 -2.728 0.021; H -1.880 -1.183 -2.643; H -2.208 0.285 -1.670; H -2.968 -1.273 -1.217; C 1.325 2.600 1.226; C 0.149 2.794 0.296; O -0.371 1.521 -0.195; H 2.164 2.102 0.712; H 1.685 3.580 1.574; H 1.039 2.017 2.117; H 0.416 3.367 -0.603; H -0.700 3.284 0.792"}}], "notes_on_the_results": {"doubts": ["The singlet of Si(NMe2)⁻ lies too close to its triplet to be sure of its spin.", "OEt keeps 1 imaginary mode, of up to 64i cm⁻¹, which pushing the atoms that way didn't remove."]}, "run_times": ["search over shapes, conformers and spins, with the learned potential OrbMol-v2, 2 runs (9 to 18 atoms): 22 to 55 s each on 4 vCPUs (AMD EPYC).", "ωB97X-D3(BJ) relaxations of a neutral species, with its vibrations, and its single points in four functionals and with spin–orbit coupling, and its ions at that structure, its Hartree–Fock orbitals and its dipole in small fields, in PySCF (18 atoms): 711 s on 8 vCPUs (AMD EPYC).", "CCSD(T) in a quadruple-zeta basis, in PySCF, 3 runs (18 atoms): 619 to 3,763 s each on 16 vCPUs (AMD EPYC, Intel Xeon).", "search over the ions' shapes, conformers and spins, with the learned potential OrbMol-v2, 5 runs (8 to 18 atoms): 31 to 96 s each on 4 vCPUs (AMD EPYC, Intel Xeon).", "ωB97X-D3(BJ) relaxations of a cation, with its vibrations, and its single points in four functionals and with spin–orbit coupling, in PySCF (18 atoms): 587 s on 8 vCPUs (AMD EPYC).", "ωB97X-D3(BJ) relaxations of an anion, in PySCF (18 atoms): 1,022 s on 8 vCPUs (AMD EPYC).", "ωB97X-D3(BJ) relaxations of a neutral species, with its vibrations, and its single points in four functionals and with spin–orbit coupling, and its ions at that structure, its Hartree–Fock orbitals and its dipole in small fields, in PySCF, 4 runs (8 to 10 atoms): 333 to 574 s each on 4 vCPUs (AMD EPYC).", "CCSD(T) in a quadruple-zeta basis, in PySCF, 6 runs (9 to 10 atoms): 26 to 470 s each on 8 vCPUs (AMD EPYC).", "ωB97X-D3(BJ) relaxations of a cation, with its vibrations, and its single points in four functionals and with spin–orbit coupling, in PySCF, 4 runs (8 to 10 atoms): 185 to 271 s each on 4 vCPUs (AMD EPYC, Intel Xeon).", "ωB97X-D3(BJ) relaxations of an anion, with its vibrations, and its single points in four functionals and with spin–orbit coupling, in PySCF, 4 runs (8 to 10 atoms): 236 to 713 s each on 4 vCPUs (AMD EPYC).", "CCSD(T) in a quadruple-zeta basis, in PySCF, 6 runs (8 to 9 atoms): 28 to 250 s each on 4 vCPUs (AMD EPYC, Intel Xeon)."]}